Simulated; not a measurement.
{"material": "amorphous Fe₅₀Ni₂₅P₂₅", "nominal_atomic_percent": {"Fe": 50.0, "Ni": 25.0, "P": 25.0}, "how_its_cells_were_made": "The learned potential PET-OMat-S 1.0 cooled 4 melts of about 96 atoms (starting temperature 1400 to 1500 K) at 16 to 17 K/ps, with its pressure corrected to DFT's, to 45% of their starting temperature, and then to 300 K in a few ps. VASP, in r²SCAN at one k-point, with collinear spin from a ferromagnetic start, then relaxed each glass's atoms and volume at 0 K. So fast a quench leaves more disorder than a real glass has, and the composition may really crystallise or unmix.", "cell": "Number 1 of 4. One cell's values scatter about the glass's.", "atoms_in_the_cell": {"Fe": 48, "Ni": 24, "P": 24}, "structure": {"method": "A learned potential's quench, relaxed in r²SCAN by VASP.", "cubic_cell_side_angstrom": 10.351, "positions_angstrom": {"Fe": [[6.6, 6.7, 0.18], [4.34, 0.17, 0.98], [9.27, 5.91, 9.95], [4.68, 8.52, 10.06], [6.31, 5.04, 7.19], [2.88, 7.33, 8.71], [4.76, 4.67, 9.1], [9.09, 9.93, 5.81], [0.87, 7.67, 2.97], [2.51, 7.9, 0.93], [1.77, 3.48, 8.48], [3.99, 2.43, 2.01], [5.6, 2.48, 10.33], [8.09, 1.92, 9.25], [3.69, 3.61, 7.05], [5.19, 5.17, 4.99], [0.47, 7.91, 5.26], [7.62, 4.93, 3.53], [2.24, 5.27, 2.13], [3.19, 7.1, 3.63], [4.16, 6.26, 0.73], [8.44, 9.74, 8.19], [1.58, 2.95, 1.31], [5.92, 2.49, 7.91], [6.58, 1.2, 5.26], [6.19, 0.05, 7.46], [7.67, 3.54, 5.81], [7.92, 6.88, 8.3], [6.81, 8.89, 1.6], [0.3, 6.24, 7.78], [5.96, 2.93, 3.44], [3.29, 2.07, 9.79], [10.29, 1.4, 7.6], [4.74, 0.53, 3.52], [9.9, 3.65, 9.25], [2.37, 1.09, 7.72], [7.69, 2.82, 1.5], [4.69, 7.51, 5.71], [2.64, 9.51, 2.69], [8.57, 6.05, 5.85], [3.73, 1.27, 5.71], [2.42, 9.72, 9.6], [9.67, 1.74, 5.26], [8.77, 6.87, 2.02], [8.56, 8.17, 4.19], [1.64, 2.68, 5.84], [0.25, 9.98, 3.76], [2.08, 1.32, 3.71]], "Ni": [[6.13, 8.78, 4.01], [0.67, 7.78, 9.65], [7.9, 0.31, 3.37], [8.76, 8.51, 0.02], [2.72, 9.28, 5.14], [8.62, 0.52, 0.96], [9.9, 4.47, 1.64], [0.99, 9.12, 7.44], [3.47, 3.5, 4.3], [0.6, 9.66, 1.12], [1.48, 5.48, 4.53], [7.24, 4.3, 9.53], [2.39, 7.07, 6.36], [10.04, 2.0, 2.78], [7.09, 8.31, 6.37], [10.13, 3.88, 6.75], [5.89, 6.63, 2.76], [3.82, 9.28, 7.46], [5.42, 7.23, 8.17], [1.63, 5.5, 9.91], [5.71, 4.46, 1.31], [6.5, 0.18, 9.99], [9.8, 4.04, 4.34], [0.87, 1.41, 9.84]], "P": [[4.51, 0.44, 8.95], [9.12, 9.11, 2.2], [8.17, 2.59, 3.74], [4.1, 5.84, 7.09], [3.2, 4.14, 0.27], [8.05, 1.41, 7.01], [1.79, 4.92, 6.65], [4.36, 4.97, 2.93], [5.04, 9.74, 5.62], [7.78, 5.07, 1.2], [10.34, 9.85, 9.32], [9.29, 7.97, 6.93], [4.6, 8.4, 2.15], [6.7, 6.75, 4.86], [9.71, 2.41, 0.68], [9.75, 6.15, 3.94], [2.21, 0.84, 1.27], [5.32, 3.05, 5.67], [0.51, 6.51, 1.1], [1.35, 3.5, 3.45], [6.34, 1.04, 1.75], [8.51, 4.77, 7.82], [1.17, 0.33, 5.79], [6.85, 8.56, 9.24]]}}, "density": {"method": "The volume that VASP's r²SCAN gave after the learned potential's quench.", "known_error": "Against 31 measured amorphous metals it was 3% high on average, and its root-mean-square error in a change was 9%.", "g_per_cm3": 7.23}}